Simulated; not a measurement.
{"formula": "Pd3PtAu", "space_group": "P2_1/c", "property": "electric field gradients and quadrupole couplings", "method": {"name": "r²SCAN", "program": "our DFT code", "known_error": "These runs use our DFT code's usual PAW data, as the ground state did."}, "notes": ["The gradients are for atoms at rest. Vzz is the tensor's principal value of largest size. A coupling is the size of eQVzz/h, for the isotope's tabulated quadrupole moment Q (Stone, IAEA, INDC(NDS)-0833, 2021). A site's number counts its element's sites in the structure's order.", "Spin–orbit coupling is left out, which can move the gradients at and beside Pt and Au. In our tests it moved some heavy elements' by next to nothing, and Bi's in Bi₂Se₃ by over half.", "We haven't compared a gradient at Pt with measurement, so the known error doesn't cover it.", "The gradients are those of the magnetic state, whose order, uneven filling of the orbitals or slight distortion can give a site a gradient or an asymmetry that the structure's symmetry forbids. Where it makes a site's atoms differ, the largest is given. An NQR line leaves out the hyperfine field of that order, which would split it."], "caution": "Some of these results are doubtful; see the notes after them.", "values": {"sites": {"Pd1": {"Vzz_1e21_V_per_m2": -2.24, "asymmetry": 0.33, "isotope": "105Pd", "quadrupole_coupling_size_MHz": 35.7, "highest_NQR_line_MHz": 10.5}, "Pd2": {"Vzz_1e21_V_per_m2": -1.19, "asymmetry": 0.98, "isotope": "105Pd", "quadrupole_coupling_size_MHz": 19.0, "highest_NQR_line_MHz": 5.05}, "Pd3": {"Vzz_1e21_V_per_m2": -2.14, "asymmetry": 0.49, "isotope": "105Pd", "quadrupole_coupling_size_MHz": 34.2, "highest_NQR_line_MHz": 9.84}, "Pt": {"Vzz_1e21_V_per_m2": -1.11, "asymmetry": 0.59}, "Au": {"Vzz_1e21_V_per_m2": -1.1, "asymmetry": 0.6, "Vzz_axis": "at 86° to its shortest bond (to Pd)", "isotope": "197Au", "quadrupole_coupling_size_MHz": 14.5, "highest_NQR_line_MHz": 7.68}}}, "structure": {"cell": {"a": 6.835, "b": 5.599, "c": 9.282, "beta": 119.22}, "sites": [["Pd", "4e", 0.0029, 0.1258, 0.2487], ["Pd", "4e", 0.1942, 0.6239, 0.0487], ["Pd", "4e", 0.3992, 0.1251, 0.851], ["Pt", "4e", 0.1934, 0.1233, 0.0456], ["Au", "4e", 0.4029, 0.6275, 0.8486]], "relaxed_in": "r²SCAN", "starting_structure": "a calculated one from the Alexandria database"}, "ground_state": {"method": "r²SCAN", "program": "our DFT code", "energy_above_hull_meV_per_atom": 27, "magnetic_order": "ferromagnetic"}, "notes_on_the_results": {"notes": ["By Löwdin's projections in our DFT code, Au's d orbitals hold 9.70 electrons, and dxy + dx²−y² − (dxz + dyz)/2 − dz² is +0.01, with z along the axis of Vzz. These counts move charge from anions to cations, so they compare only between sites with like neighbours, and to about 0.03 electron. A positive imbalance makes Vzz more positive, but uneven p orbitals, which aren't counted, often outweigh it.", "The gradient at Pd1, Pd2, Pd3 and Pt is what is left of large parts that cancel. In our repeats of gradients over 0.3 × 10²¹ V/m² that passed our other checks, our DFT code's and VASP's sizes differed by over a quarter at 3 of 36 sites of Pd.", "The gradient at Au is less sure than the known error says. Those of linear gold(I) were 11 to 38% too small, and those of square-planar gold(III) up to 1.9 mm/s off, most of all where the measured one is near zero.", "At Pd1, Pd2, Pd3 and Pt, a coarser mesh of k-points may change the gradient by up to a quarter, or by 0.04 × 10²¹ V/m² where it is small.", "Where the asymmetry is near 1, Vzz's sign and axis say little.", "The remaining notes are on the crystal's structure and ground state.", "DFT often gives a metal weak moments that the real one lacks, so this one's may not be real.", "The moments vanish in a run with spin–orbit coupling, so the magnetic order that is given may exist only without it."]}, "run_times": {"this_property": ["Our DFT code, r²SCAN single point with electric field gradients (20 atoms, 616 k-points, spin-polarised): 5.3 min on 16 vCPUs (Intel Xeon).", "Our DFT code, r²SCAN single point with electric field gradients on a coarser k-mesh as a check (20 atoms, 288 k-points, spin-polarised): 3.3 min on 16 vCPUs (Intel Xeon).", "Our DFT code, r²SCAN single point (20 atoms, 288 k-points, spin-polarised): 2.8 min on 16 vCPUs (Intel Xeon).", "Together these used 3.0 vCPU-hours."]}}